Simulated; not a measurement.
{"formula": "Sr2NdTaO6", "space_group": "P2_1/c", "property": "large polarons", "method": {"name": "r²SCAN, by Fröhlich's model and Feynman's solution of it, from the band masses, the Born charges and the vibrations at Γ", "program": "our DFT code", "known_error": "In our tests on six simple semiconductors and halides, the electrons' coupling lay within 20% of the value that follows from measurements in five (listed by Devreese, arXiv:cond-mat/0004497) and was half of it in CuCl (whose measured phonon we took from memory), and holes, edges of d or f bands and compounds of Pb, Bi or Po weren't tested; none of those tests used our PAW files with 4f in the core."}, "notes": ["Spin–orbit coupling is left out. Where an edge is made of the levels of Ta, other than s levels, it can change that carrier's mass severalfold, and the other values change with the mass.", "With 4f held in the core, the band edges are those of the other electrons, and the real crystal may have a 4f level between them.", "Masses are in electron masses, at the polar phonons' energy from each band edge, and α is the Fröhlich coupling. The model leaves out short-range forces, which can trap a carrier whatever its α.", "Here k is in the reciprocal vectors of the cell that is given.", "The remaining notes are on the crystal's structure and ground state.", "Nd is calculated as trivalent, with its 4f electrons held in the core, so their moment and levels are left out. Its PAW file is pslibrary's, regenerated with an added f projector that was set by agreement with VASP.", "The gap in r²SCAN is usually too narrow, but the 4f levels that are left out, above all Pr's and Tb's, can really lie inside a wide gap, and make the real one narrower still.", "The ground state's values with spin–orbit coupling are our DFT code's without it, plus the changes that VASP finds in r²SCAN, since our DFT code can't add it with our PAW files that hold 4f electrons in the core."], "values": {"electron_frohlich_coupling": 2.71, "electron_polaron_binding_meV": 187, "electron_polaron_mass_m_e": 1.4, "hole_frohlich_coupling": null, "hole_polaron_binding_meV": null, "hole_polaron_mass_m_e": null, "mean_longitudinal_polar_phonon_meV": 67}, "structure": {"cell": {"a": 5.871, "b": 6.015, "c": 10.203, "beta": 124.82}, "sites": [["Sr", "4e", 0.2604, 0.0443, 0.7487], ["Nd", "2a", 0, 0, 0], ["Ta", "2d", 0.5, 0, 0.5], ["O", "4e", 0.1772, 0.0352, 0.2722], ["O", "4e", 0.2735, 0.6863, 0.0469], ["O", "4e", 0.3732, 0.2729, 0.555]], "relaxed_in": "r²SCAN", "starting_structure": "a measured one from the Crystallography Open Database"}, "ground_state": {"method": "r²SCAN", "program": "our DFT code", "energy_above_hull_meV_per_atom": 0, "magnetic_order_without_4f_moments": "none"}, "notes_on_the_results": {"notes": ["ε∞ is 4.11 and ε₀ is 30.1, and 1/ε∞ − 1/ε₀, as a mean over directions, is 0.210. The longitudinal polar modes that screen most lie between 39 and 84 meV.", "Electrons, at Γ: the conductivity mass is 0.83, and α uses ⟨√m⟩² = 0.77. Summed over the polar modes, α is 2.71, and with a mean phonon of 67 meV the length √(ħ/2mω) is 8.6 Å. The polaron is bound by 187 meV, and its mass is 1.4.", "Holes, at a point near k = (0.04, 0.4, −0.41): the conductivity mass is 5.6, and α uses ⟨√m⟩² = 7.5. Summed over the polar modes, α is 8.40, and with a mean phonon of 67 meV the length √(ħ/2mω) is 2.8 Å. The polaron is bound by 692 meV, and its mass is 250. By direction and band, the masses run from about 4.3 to 16 or more, so one mass stands for them only roughly. The polaron's binding and mass are unsure, since so strongly coupled a carrier may well trap itself and hop, which a large polaron's model doesn't describe. Many carriers would lie further from the edge than the band was followed, so the conductivity mass and the polaron's mass are rough. None of these numbers for the holes counts as a value, since in r²SCAN another valley at a point near k = (0.31, 0, −0.65), or a flat stretch of the band, lies within 0.05 eV of their edge, and the model leaves that out.", "Each band within 0.12 eV of an edge is calculated out to 0.4 Å⁻¹ from it, and interpolated smoothly between the calculated directions. The conductivity mass is from the carriers' mean squared speed in those bands, by Boltzmann's weights. Their kT is set to two fifths of the phonons' energy, so that a parabolic band's current would be carried at that energy.", "For the coupling and the range of masses, a band is taken as a parabola in each direction, which understates α and the polaron's mass where it flattens further out. Where it doesn't reach the phonons' energy, the parabola is fitted where it comes nearest to that, and is rough. In the coupling, a split-off band counts by its Boltzmann factor at 300 K, or is left out if it's over 0.04 eV away and flat in some direction. A polaron's mass is the conductivity mass times the factor that Feynman's whole solution gives for the ellipsoid that best fits its band."]}, "run_times": {"this_property": ["Our DFT code, r²SCAN DFPT Γ-point phonons, permittivity and Born charges with their ground state (20 atoms, 36 k-points, 144-point k-mesh for the field's response in a reduced basis): 9.6 min on 16 vCPUs (AMD EPYC).", "Our DFT code, r²SCAN single point with band energies, 4 runs (20 atoms, 36 k-points): from 8 s (bands at 30 k-points) to 26 s (bands at 392 k-points) on 16 vCPUs (AMD EPYC), summing to 61 s.", "Our DFT code, r²SCAN single point with band energies, 2 runs (20 atoms, 36 k-points): 15 s (bands at 10 k-points) and 17 s (bands at 5 k-points) on 4 vCPUs (AMD EPYC).", "Together these used 2.9 vCPU-hours."]}}